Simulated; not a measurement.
{"fragment": "CH3C(CH)NCH", "formula": "C4H5N", "face": "CoSi₂(111)", "about": "Part of a network of reactions for the thermal atomic layer deposition of CoSi2 on itself. The slab was cut from the crystal at rev-vdW-DF2's lattice (a = 5.349 Å), and is 10.7 Å thick, with its lowest 50% of atoms held and Si outermost. In rev-vdW-DF2 it had the lowest surface energy of 18 endings of 9 low-index faces that aren't polar, each in its smallest cell, at chemical potentials midway between those of the film's equilibria with its two neighbouring solids. In rev-vdW-DF2's tests of this slab with Cl, CO and an adatom, a finer k-mesh than the energies' moved an energy of adsorption by up to 0.02 eV (1.6%), a wider cell (where the site was the same) by 0.01 eV (1.2%), and more held layers by 0.09 eV (7.5%), where the percentages are of those energies' mean size.", "method": "Plane-wave PAW DFT. rev-vdW-DF2 made the structures and vibrations, from starts that learned potentials proposed, and r²SCAN+rVV10, optB88-vdW and RPBE are single points on those structures. optB88-vdW is close kin to rev-vdW-DF2, so their agreement shows little, and RPBE has no dispersion, so it binds large fragments too weakly. A star marks what is adsorbed. Each fragment is alone in its cell on a clean face, where a film that grows is crowded and rough. Energies are electronic, with no zero-point energy unless they say so. The slab is Co36Si72, with its lowest 54 atoms held, in a cell of 1.12 nm² by 27.5 Å, with a dipole correction. Its k-mesh is 2×2 shifted for structures and 3×3 shifted for energies, which are extrapolated from a Gaussian smearing of 0.2 eV. Each energy had a search for lower electronic states. rev-vdW-DF2's also tested for a magnet, and the other methods have spin only where it found one. Free molecules and solids were relaxed in rev-vdW-DF2 too, in cells and meshes of their own, and each method has one cutoff for them and the slab. Atoms count as bonded within 1.22 times the sum of their covalent radii plus 0.1 Å, and hollows of different stacking aren't told apart. Wavenumbers are with the slab held still, so by the reduced mass the stretch of a bond to one of its atoms is too low, by up to about half where that atom is much the lighter.", "search": "The learned potential PET-MAD relaxed 112 starts, which were made by docking it at random sites. It then tried 96 changes to the lowest. Another learned potential relaxed 144 more starts. DFT relaxed 4 of the proposed structures.", "known_errors": ["Against 9 binding energies of H, O and small molecules on Ru, Rh and Ir, derived from measurements, the mean absolute error was 0.33 eV (29% of the mean size) in rev-vdW-DF2, 0.49 (43%) in r²SCAN+rVV10, 0.33 (29%) in optB88-vdW and 0.29 (25%) in RPBE. In rev-vdW-DF2, all of them were too strong. RPBE's error is mostly that of NH₃ and two alkanes, which it binds too weakly or not at all. In rev-vdW-DF2, 7 differences between them of over 0.2 eV (0.61 on average) were 25% off, and 100% had the right sign. So rev-vdW-DF2 missed our pass mark (0.2 eV and 25%, with differences under 50% off and 85% right in sign). Trends between faces are barely tested. No measured case had a halogen, a precursor or a large ligand, or was on Mo or a compound.", "A random 75 early fragments were searched again, about three times as hard and from another seed. In rev-vdW-DF2 that found a state over 0.1 eV lower (3% of a mean formation energy) in 6 of them, by at most 0.8 eV. The larger ones among them had had about 50 to 65 starts on PET-MAD, where later ones have 112."], "first_starts_that_became_something_else_on_PET-MAD": {"cyclo[C(CH3)CHCHN]*": 1}, "formation_energy_eV": {"reaction": "4 CH4(g) + NH3(g) → CH3C(CH)NCH* + 7 H2(g)", "rev-vdW-DF2": 4.36, "r²SCAN+rVV10": 4.83, "optB88-vdW": 4.37, "RPBE": 6.0, "range": "1.64 eV, 34% of their mean size (0.47 eV without RPBE)", "signs": "agree"}, "in_rev-vdW-DF2": {"bonded": "C to 1 Co and 1 Si (×2); N to 1 Si", "bonds_to_the_slab_Å": {"C1–Si(s)": [1.91], "C1–Co(s)": [2.03], "N3–Si(s)": [1.83], "C5–Si(s)": [1.94], "C5–Co(s)": [2.06]}, "own_bonds_Å": {"C1–N3": 1.47, "N3–C4": 1.34, "C4–C5": 1.44, "C4–C7": 1.5}, "bader_charge_e": -1.96, "bader_charges_e": {"C1": -0.52, "N3": -1.4, "C4": 0.51, "C5": -0.74, "C7": 0.02}, "work_function_eV": {"clean": 5.15, "with_it": 4.39}, "d_band_centre_of_the_bonded_atoms_when_clean_eV": -1.26, "largest_move_of_a_slab_atom_Å": 0.14, "poses_and_their_eV_above_it_on_the_structures_mesh": [["C to 1 Co and 1 Si (×2); N to 1 Si", 0.0], ["C to 1 Co and 1 Si; N to 1 Co and 1 Si; C to 1 Si", 0.23], ["C to 1 Co and 1 Si (×2)", 0.43], ["C to 1 Si (×2); N to 1 Co", 0.51]], "structure_Å": "C1 0.00 0.00 1.21; H2 -0.52 -0.53 2.02; N3 0.25 1.43 1.44; C4 1.34 1.96 2.00; C5 1.93 3.07 1.31; H6 2.50 3.78 1.94; C7 1.99 1.29 3.17; H8 2.51 0.38 2.82; H9 1.24 0.98 3.92; H10 2.73 1.95 3.63; Co(s) -0.73 0.08 -0.69; Si(s) 1.28 -0.93 0.14; Si(s) -0.55 2.29 0.04; Co(s) 1.25 3.52 -0.58; Si(s) 3.18 2.33 0.01"}, "run_times": ["a search for a fragment's poses with the learned potential PET-MAD (118 atoms): 1,056 s on 16 vCPUs (AMD EPYC).", "relaxations with a learned potential, and not DFT (118 atoms): 31 s on one shared H100.", "rev-vdW-DF2 relaxation of a slab, 5 runs (108 to 118 atoms): 32 to 186 s each on 16 vCPUs (AMD EPYC).", "rev-vdW-DF2 single point on a slab, with a search for lower electronic states, 3 runs (108 to 118 atoms): 19 to 296 s each on 16 vCPUs (AMD EPYC).", "r²SCAN+rVV10 single point on a slab, with a search for lower electronic states, 2 runs (108 to 118 atoms): 115 to 173 s each on 16 vCPUs (AMD EPYC).", "optB88-vdW single point on a slab, with a search for lower electronic states, 2 runs (108 to 118 atoms): 45 to 64 s each on 16 vCPUs (AMD EPYC).", "RPBE single point on a slab, with a search for lower electronic states, 2 runs (108 to 118 atoms): 34 to 39 s each on 16 vCPUs (AMD EPYC).", "rev-vdW-DF2 force constants of an adsorbate by finite differences in the DFT code, 2 runs (118 atoms): 510 to 589 s each on 16 vCPUs (AMD EPYC)."]}